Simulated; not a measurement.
{"formula": "Ba4Pt2Bi5", "space_group": "P2/m", "property": "electric field gradients and quadrupole couplings", "method": {"name": "r²SCAN+rVV10", "program": "dft", "known_error": "These runs use's own PAW data, which differ from the ground state's."}, "notes": ["Spin–orbit coupling is left out, which can move the gradients at and beside Pt and Bi. In our tests it moved some heavy elements' by next to nothing, and Bi's in Bi₂Se₃ by over half.", "We haven't compared a gradient at Pt with measurement, so the known error doesn't cover it."], "caution": "Some of these results are doubtful; see the notes after them.", "values": {"sites": {"Ba1": {"Vzz_1e21_V_per_m2": -8.76, "asymmetry": 0.43, "isotope": "137Ba", "quadrupole_coupling_size_MHz": 50.0, "highest_NQR_line_MHz": 25.8}, "Ba2": {"Vzz_1e21_V_per_m2": -4.64, "asymmetry": 0.11, "isotope": "137Ba", "quadrupole_coupling_size_MHz": 26.5, "highest_NQR_line_MHz": 13.3}, "Pt": {"Vzz_1e21_V_per_m2": 24.3, "asymmetry": 0.54}, "Bi1": {"Vzz_1e21_V_per_m2": -88.8, "asymmetry": 0.77, "Vzz_axis": "along b", "isotope": "209Bi", "quadrupole_coupling_size_MHz": 906, "highest_NQR_line_MHz": 143}, "Bi2": {"Vzz_1e21_V_per_m2": 74.6, "asymmetry": 0.84, "Vzz_axis": "along c", "isotope": "209Bi", "quadrupole_coupling_size_MHz": 761, "highest_NQR_line_MHz": 119}, "Bi3": {"Vzz_1e21_V_per_m2": -72.1, "asymmetry": 0.53, "Vzz_axis": "along b", "isotope": "209Bi", "quadrupole_coupling_size_MHz": 736, "highest_NQR_line_MHz": 120}}}, "structure": {"cell": {"a": 8.013, "b": 4.965, "c": 9.451, "beta": 90.48}, "sites": [["Ba", "2m", 0.2632, 0, 0.4013], ["Ba", "2m", 0.279, 0, 0.8655], ["Pt", "2n", 0.4157, 0.5, 0.6187], ["Bi", "1b", 0, 0.5, 0], ["Bi", "2n", 0.0786, 0.5, 0.6559], ["Bi", "2n", 0.3891, 0.5, 0.137]], "relaxed_in": "r²SCAN+rVV10", "starting_structure": "a calculated one from the Alexandria database"}, "ground_state": {"method": "r²SCAN+rVV10", "program": "dft", "energy_above_hull_meV_per_atom": 44, "magnetic_order": "none"}, "notes_on_the_results": {"notes": ["The gradients are for atoms at rest. Vzz is the tensor's principal value of largest size. A coupling is the size of eQVzz/h, for the isotope's tabulated quadrupole moment Q (Stone, IAEA, INDC(NDS)-0833, 2021, and for Bi arXiv:2503.19488). A site's number counts its element's sites in the structure's order.", "By Löwdin's projections in the DFT code, Bi1's p orbital along the axis of Vzz holds 1.38 electrons, and the two across it 0.97 each on average; Bi2's p orbital along the axis of Vzz holds 0.94 electrons, and the two across it 1.26 each on average; Bi3's p orbital along the axis of Vzz holds 1.37 electrons, and the two across it 1.03 each on average. These counts move charge from anions to cations, so they compare only between sites with like neighbours, and to about 0.03 electron. In our tests such counts followed large changes of a gradient, but not always those of about 10%.", "The gradient at Pt is what is left of large parts that cancel.", "At Ba1, Ba2 and Pt, a coarser mesh of k-points may change the gradient by up to a quarter, or by 0.04 × 10²¹ V/m² where it is small.", "Where the asymmetry is near 1, Vzz's sign and axis say little."]}, "run_times": {"this_property": ["r²SCAN+rVV10 single point with electric field gradients (11 atoms, 480 k-points): 2.0 min on 4 vCPUs (Intel Xeon).", "r²SCAN+rVV10 single point with electric field gradients on a coarser k-mesh as a check (11 atoms, 240 k-points): 44 s on 4 vCPUs (Intel Xeon).", "r²SCAN+rVV10 single point (11 atoms, 240 k-points): 29 s on 16 vCPUs (AMD EPYC).", "Together these used 19 vCPU-minutes."]}}